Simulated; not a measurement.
{"formula": "ZrNi3Ga2", "space_group": "P6_3/mmc", "property": "orbital make-up of the electronic states", "method": {"name": "r²SCAN, with Löwdin's projections of the states", "program": "our DFT code", "known_error": "In our tests on 61 crystals, our DFT code and VASP agreed within 0.05 eV on a centre and 1 point on a share nine times in ten, but another choice of orbitals often changes a share by 10 to 60% of itself, and typically moves a centre by 0.1 eV, or by 0.3 for an early metal's d and 0.7 for a metal's p."}, "notes": ["Our DFT code projects the states on free atoms' orbitals, made orthogonal by Löwdin's method, and our own script averages over energy, so counts and shares are approximate.", "A shell's centre is the mean energy of the middle 80% of its filled states, over all its element's atoms, and its marks are the means around their 10% and 90% points. Its count includes its share of the bonds, so a formally empty shell has one too.", "Energies are from the Fermi level, and states are counted down to −12 eV, or −17 for Zr 4d, Ga 4s and Ga 4p. A shell may have gaps between its marks, so its centre is a mean and needn't be a level. Weight in a distant band can pull a mark far out, and the centre too.", "Densities of states are of both spins, and are converged to about 5%, except beside narrow peaks and in dips. Those at the Fermi level are averaged over about 0.1 eV, so beside a steep edge they take in its tail.", "The rest of the states lies in shells that aren't named, such as most elements' outer s, or in no orbital, as between the atoms. Most metals' empty p shells aren't projected on, so their neighbours' counts and shares take in part of that weight."], "caution": "The crystal's structure or ground state is in some doubt; see the notes after the results.", "structure": {"cell": {"a": 4.044, "c": 11.487}, "sites": [["Zr", "2b", 0, 0, 0.25], ["Ni", "2a", 0, 0, 0], ["Ni", "4f", "1/3", "2/3", 0.1334], ["Ga", "4f", "1/3", "2/3", 0.5815]], "relaxed_in": "r²SCAN", "starting_structure": "a calculated one from the Open Quantum Materials Database"}, "values": {"filled_shells": {"Zr 4d": {"electrons_per_atom": 3.1, "centre_eV": -2.6, "lower_mark_eV": -5.5, "upper_mark_eV": -0.4}, "Ni 3d": {"electrons_per_atom": 8.8, "centre_eV": -2.22, "lower_mark_eV": -3.6, "upper_mark_eV": -1.1}, "Ga 4s": {"electrons_per_atom": 1.2, "centre_eV": -7.28, "lower_mark_eV": -9.9, "upper_mark_eV": -3.1}, "Ga 4p": {"electrons_per_atom": 2.5, "centre_eV": -3.71, "lower_mark_eV": -7.6, "upper_mark_eV": -0.8}}, "states_at_the_fermi_level_per_eV_per_atom": 0.52, "mean_states_per_eV_per_atom_in_ranges_from_the_fermi_level": {"−1.5 to 0 eV": 0.77, "−0.3 to 0 eV": 0.59, "0 to 0.3 eV": 0.64, "0 to 1.5 eV": 0.46}, "shares_at_the_fermi_level_percent": {"Ni 3d": 48, "Zr 4d": 24, "Ga 4p": 19, "Ga 4s": 2, "the rest": 6}, "states_at_the_fermi_level_per_eV_per_atom_of_its_element": {"Zr 4d": 0.76, "Ni 3d": 0.5, "Ga 4s": 0.036, "Ga 4p": 0.3}}, "ground_state": {"method": "r²SCAN", "program": "our DFT code", "energy_above_hull_meV_per_atom": 1, "magnetic_order": "antiferromagnetic", "kind_of_order_is_decided_in_this_method": false}, "notes_on_the_results": {"notes": ["Within 1.5 eV of the Fermi level the density of states, per eV and atom and averaged over about 0.1 eV, is highest (2.10) at the lower end of that range. Within 1.5 eV of the Fermi level it is lowest (0.28) at +1.30 eV.", "The remaining notes are on the crystal's structure and ground state.", "The magnetic order is undecided, since the lowest states are too close to rank with confidence. Only some starts reach its moments, and DFT often gives such a metal moments that the real one lacks, so this one's may not be real."]}, "run_times": {"this_property": ["Our DFT code, r²SCAN single point with density of states (12 atoms, 300 k-points, 2,166-point k-mesh for the density of states, spin-polarised): 56 s on 16 vCPUs (AMD EPYC)."]}}